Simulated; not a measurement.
{"formula": "TlGaBr3", "space_group": "P2_1/c", "property": "Bader charges", "method": {"name": "r²SCAN+rVV10, with Bader's analysis of the density", "program": "our DFT code", "known_error": "In our tests on over 100 crystals, our DFT code's and VASP's mean charges of an element differed by 0.01 e in the median, and by about 0.3 e at most, in perchlorates, where our DFT code's match a calculation with all the electrons."}, "notes": ["A Bader charge is not an oxidation state: in a salt it's usually smaller, and in an alloy it also counts how the atoms share the space.", "Our own script averages the atoms' charges, and gives any maximum of the density on a bond between two like atoms of a non-metal or metalloid to those atoms.", "The values leave out spin–orbit coupling.", "The remaining notes are on the crystal's structure and ground state.", "Without spin–orbit coupling, the gap in r²SCAN+rVV10 of a halide of Tl or Pb is typically about 10% too narrow.", "With spin–orbit coupling a gap in r²SCAN+rVV10 is usually too narrow, so it needn't be nearer the real one than the gap without."], "values": {"mean_charges_e": {"Tl": 0.72, "Ga": 0.97, "Br": -0.56}, "mean_basin_volumes_Å3": {"Tl": 31.5, "Ga": 15.7, "Br": 38.5}}, "structure": {"cell": {"a": 7.187, "b": 8.685, "c": 12.36, "beta": 122.38}, "sites": [["Tl", "4e", 0.1925, 0.1316, 0.2472], ["Ga", "4e", 0.1341, 0.5959, 0.0612], ["Br", "4e", 0.0535, 0.1791, 0.9291], ["Br", "4e", 0.325, 0.6882, 0.9651], ["Br", "4e", 0.3932, 0.5085, 0.2732]], "relaxed_in": "r²SCAN+rVV10", "starting_structure": "a calculated one from the Alexandria database"}, "ground_state": {"method": "r²SCAN+rVV10", "program": "our DFT code", "energy_above_hull_meV_per_atom": 0, "magnetic_order": "none"}, "run_times": {"this_property": ["Our DFT code, r²SCAN+rVV10 single point with Bader charges (20 atoms, 72 k-points): 24 s on 16 vCPUs (Intel Xeon)."]}}